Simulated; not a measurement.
{"formula": "Tl2AcPuS4", "space_group": "P2/m", "property": "band gap", "method": {"name": "HSE06, without phonons or spin–orbit coupling", "program": "dft", "known_error": "We have no test on such magnets, and in our tests on four magnetic dioxides of actinides HSE06 missed the measured gap by 0.3 eV on average."}, "notes": ["The least direct gap is taken within one spin.", "Spin–orbit coupling, which is left out, splits a partly filled f shell, and may change this gap markedly.", "Coordinates of k are in the reciprocal axes of the conventional cell.", "The remaining notes are on the crystal's structure and ground state.", "A partly filled 5f shell has several states in r²SCAN, and a calculation can end in one that is up to 0.1 eV per atom above the lowest, with another gap and another ranking of the magnetic orders.", "r²SCAN puts the filled 5f levels of plutonium too high and the empty ones too low, so the real gap may be much wider than r²SCAN's.", "r²SCAN+rVV10 can choose the wrong magnetic order, or give one to a crystal that really has none."], "caution": "The crystal's structure or ground state is in some doubt; see the notes after the results.", "values": {"band_gap_eV": 2.32, "gap_type": "indirect", "valence_top_at": "zone-boundary point k = (0.5, 0.5, 0)", "conduction_bottom_at": "zone-boundary point k = (0, 0.5, 0)", "least_direct_gap_eV": 2.51, "least_direct_gap_at": "zone-boundary point k = (0.5, 0.5, 0)", "band_gap_with_spin_orbit_eV": null}, "structure": {"cell": {"a": 7.4, "b": 4.255, "c": 7.75, "beta": 108.55}, "sites": [["Tl", "1a", 0, 0, 0], ["Tl", "1e", 0.5, 0.5, 0], ["Ac", "1f", 0, 0.5, 0.5], ["Pu", "1g", 0.5, 0, 0.5], ["S", "2m", 0.2515, 0, 0.7115], ["S", "2n", 0.2789, 0.5, 0.2957]], "relaxed_in": "r²SCAN+rVV10", "starting_structure": "a calculated one from the Alexandria database"}, "ground_state": {"method": "r²SCAN+rVV10", "program": "dft", "energy_above_hull_meV_per_atom": 37, "band_gap_eV": 0.71, "band_gap_with_spin_orbit_eV": 0.68, "magnetic_order": "ferromagnetic", "kind_of_order_is_decided_in_this_method": false}, "notes_on_the_results": {"notes": ["Both edges belong to the majority spin.", "HSE06 with spin–orbit coupling isn't set up here for magnets. The change that the coupling makes in r²SCAN+rVV10 would leave a gap of 2.29 eV, but what it does to this partly filled shell there needn't hold in HSE06.", "The remaining notes are on the crystal's structure and ground state.", "The ground state's moments on plutonium are the spins alone, without the orbital moments that spin–orbit coupling brings. The real moments on plutonium, and their order, may be quite different, or they may vanish.", "The magnetic order is undecided, since the lowest states are too close to rank with confidence.", "A run with spin–orbit coupling can settle in several states, so it was started both afresh and from the saved density of a run without the coupling. The two ended 5 meV per Pu atom apart, which is too close to rank. The values with the coupling are those of the start from the density, and the fresh start had a gap of 0.50 eV. These starts can't rule out a still lower state. Each run that read the density was on the DFT code, and its time includes a repeat of the run that saved it."]}, "run_times": {"this_property": ["HSE06 single point with band energies, 2 runs (8 atoms, 45 k-points, bands at 8 k-points, spin-polarised): 10 to 13 min each on 16 vCPUs (Intel Xeon).", "PBEsol+U single point, 2 runs (8 atoms, 12 k-points, spin-polarised): 13 to 21 s each on 4 vCPUs (Intel Xeon).", "PBEsol+U search for the lowest filling of the orbitals (8 atoms, 12 k-points, spin-polarised, light settings): 41 s on 4 vCPUs (Intel Xeon).", "Together these used 6.4 vCPU-hours."]}}